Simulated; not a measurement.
{"formula": "Y3RuSi3", "space_group": "C2/m", "property": "vacancy", "of": {"defect": "Y vacancy", "site": ["Y", "4i", 0.103, 0, 0.9209], "charge": 0}, "method": {"name": "r²SCAN supercell, relaxed in a fixed cell", "program": "dft", "known_error": "In 25 pure metals the vacancy's energy was 0.3 eV from the measured one on average and up to 1.1 eV off; no alloy or metallic compound was checked, and of magnetic compounds only two oxides, whose O vacancies were 0.3 and 0.9 eV too high."}, "notes": ["It is in a ferromagnetic supercell of 70 atoms that repeats every 10.6 Å.", "In the compound the chemical potential of Y is at most its element's, and wherever it is lower, the vacancy costs less by as much.", "An element's sites are numbered in the order in which the structure lists them."], "caution": "The crystal's structure or ground state is in some doubt; see the notes after the results.", "structure": {"cell": {"a": 10.62, "b": 4.224, "c": 13.585, "beta": 111}, "sites": [["Y", "4i", 0.0213, 0, 0.3761], ["Y", "4i", 0.103, 0, 0.9209], ["Y", "4i", 0.2452, 0, 0.2279], ["Ru", "4i", 0.2525, 0, 0.5857], ["Si", "4i", 0.3601, 0, 0.4571], ["Si", "4i", 0.3901, 0, 0.9251], ["Si", "4i", 0.4475, 0, 0.7614]], "relaxed_in": "r²SCAN", "starting_structure": "a calculated one from the Alexandria database"}, "values": {"formation_energy_with_its_atom_put_in_its_element_eV": 3.3, "the_same_with_no_atom_moved_eV": 3.46, "element_as": "hcp Y (space group P6_3/mmc, ferromagnetic in r²SCAN, unlike the real metal; the moments lower that metal by about 40 meV per Y atom)", "change_of_net_moment_muB": 0.3}, "ground_state": {"method": "r²SCAN", "program": "dft", "energy_above_hull_meV_per_atom": 0, "magnetic_order": "ferromagnetic", "kind_of_order_is_decided_in_this_method": false}, "notes_on_the_results": {"notes": ["Of the sites that DFT relaxed, the cheapest is Y2.", "Relaxing moves the nearest atoms: 7 Si by between 0.04 Å inwards and 0.15 Å outwards; 1 Y by 0.10 Å inwards.", "A learned potential (PET-OMat) gave DFT its first guesses, and found no other low minimum by pushing the atoms around this vacancy. Also relaxed: Y3, 0.11 eV higher (its largest move is Si's 0.23 Å); Y1, 0.62 eV higher (its largest move is Y's 0.11 Å). Part of that comparison is only on the relaxation's coarser k-points.", "The remaining notes are on the crystal's structure and ground state.", "Learned potentials relaxed some other structures of this formula and put them higher, and DFT didn't calculate them, so one may still be lower.", "The magnetic order is undecided, since the lowest states are too close to rank with confidence. DFT often gives a metal weak moments that the real one lacks, so this one's may not be real."]}, "run_times": {"this_property": ["The learned potential PET-OMat, relaxations of a supercell with a vacancy (69 atoms, 3 defect positions): 33 s on 16 vCPUs (Intel Xeon).", "r²SCAN relaxation in a fixed cell, 4 runs (18 k-points, spin-polarised): from 2.8 min (69 atoms, 5 steps) to 15 min (70 atoms, 6 steps) on 16 vCPUs, summing to 24 min.", "r²SCAN single point, 7 runs (spin-polarised): from 14 s (14 atoms, 90 k-points) to 9.5 min (69 atoms, 108 k-points) on 16 vCPUs (AMD EPYC), summing to 25 min.", "Together these used 13 vCPU-hours.", "Its runs, timed or not, include those on the perfect crystal, but not any shared ones behind its element's energy."]}}